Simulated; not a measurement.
{"series": "Wet etching by H₂SO₅, as an oxidant, with 3 further water molecules: Si–Si bonds of a centre with F in cages cut from silicon", "what_changes": "the site", "about": "These values are gathered from the members' own records, and the series may have further members that aren't given here. A pair of members is compared in the methods that have both. The methods disagree on it if two put it in opposite orders, each by more than any stated margin, and it's otherwise too close to tell if one is within that margin. Signs are counted likewise. A percentage is null where the mean size is within the margin. Agreement between methods doesn't show that they're right.", "quantities": [{"quantity": "the free-energy barrier at 25 °C, in kJ/mol, as the largest rise from the separate reactants, their complex or an intermediate", "methods_and_checks": ["Each cluster is a free molecule, whose name gives the bond that breaks after a dash, or as atoms 1 and 2 of its SMILES, and one step's rate isn't a film's etch rate. The functionals' values are def2-TZVPD single points by PySCF 2.15.1, in SMD water unless another continuum is named, on B3LYP-D4's structures, which a learned potential proposed, and with B3LYP-D4's vibrations. Any CCSD(T) is Psi4 1.11's DLPNO, with MP2's correction to the basis limit and ωB97M-V's solvation. The separate reactants are the cluster alone, and the etchant with its waters, each at 1 mol/L but for water, which is pure. Every method's barrier is along the path whose top is the lowest found by ωB97M-V, though it may start from a minimum beside that path, and every method's highest free energy is on that same path, which needn't be the lowest by the other methods. These calculations missed their check against measurements. ωB97M-V's barriers are 13 kJ/mol (17%) off on average for molecules in water, and order 49 of 53 clearly different pairs rightly, but its differences are about as far off as the measured ones are large. Against films' etch rates it's 27 kJ/mol (30%) off for Si, Ge and their compounds, and 44 (54%) too low for metals' oxides. It orders only 24 of 35 clear pairs of films rightly, and wrongly makes nitride faster than silica in dilute HF, and Ge slower than Si in H₂O₂.", "In our oxidations by peroxides, ωB97M-V is on average 14 kJ/mol (about 12% of the barrier) above CCSD(T) at 100 highest saddles whose O–O is over 1.7 Å, by up to 49, but on average level with it at 292 shorter ones. So a barrier with a long O–O is probably too high, and its choice between two mechanisms with unlike O–O lengths is unreliable.", "The products' complex is the lowest oxidised form that was found, which may lie further steps beyond the last saddle.", "The etchant's parts start together, and the cost of bringing them together from a dilute bath is left out."], "members": [{"member": "SiF–Si at a corner of a ten-atom cage cut from silicon and capped with H, as on a (111) face", "note": "Oxidation in one step. Its zero leaves out the coming together of HSO₅⁻ and H₃O⁺ from a dilute bath, whose free energy is +20 kJ/mol by ωB97M-V at 1 mol/L, from three waters round each.", "ωB97M-V": 113.0, "PBE0-D3(BJ)": 101.5, "r²SCAN-D4": 75.2, "LC-ωPBE-D3(BJ)": 128.1, "ωB97M-V in C-PCM": 140.5}, {"member": "SiF₂–Si on an edge of a ten-atom cage cut from silicon and capped with H, as on a (100) face", "note": "Oxidation in several steps. Its zero leaves out the coming together of HSO₅⁻ and H₃O⁺ from a dilute bath, whose free energy is +20 kJ/mol by ωB97M-V at 1 mol/L, from three waters round each.", "ωB97M-V": 82.0, "PBE0-D3(BJ)": 78.1, "r²SCAN-D4": 69.1, "LC-ωPBE-D3(BJ)": 95.6, "ωB97M-V in C-PCM": 111.4}], "agreement": {"margin": 4.0, "all methods": {"on_each_member's_sign": {"agree": 2, "disagree": 0}, "on_each_pair's_order": {"agree": 1, "disagree": 0}}, "PBE0-D3(BJ) against ωB97M-V": {"on_each_member's_sign": {"agree": 2, "disagree": 0}, "on_each_pair's_order": {"agree": 1, "disagree": 0}, "mean_difference": -7.7, "mean_absolute_difference_as_percent_of_the_mean_size": 7.9, "mean_absolute_difference_in_changes_between_members_as_percent_of_their_mean_size": 24.5}, "r²SCAN-D4 against ωB97M-V": {"on_each_member's_sign": {"agree": 2, "disagree": 0}, "on_each_pair's_order": {"agree": 1, "disagree": 0}, "mean_difference": -25.4, "mean_absolute_difference_as_percent_of_the_mean_size": 26.0, "mean_absolute_difference_in_changes_between_members_as_percent_of_their_mean_size": 80.3}, "LC-ωPBE-D3(BJ) against ωB97M-V": {"on_each_member's_sign": {"agree": 2, "disagree": 0}, "on_each_pair's_order": {"agree": 1, "disagree": 0}, "mean_difference": 14.3, "mean_absolute_difference_as_percent_of_the_mean_size": 14.7, "mean_absolute_difference_in_changes_between_members_as_percent_of_their_mean_size": 4.8}, "ωB97M-V in C-PCM against ωB97M-V": {"on_each_member's_sign": {"agree": 2, "disagree": 0}, "on_each_pair's_order": {"agree": 1, "disagree": 0}, "mean_difference": 28.5, "mean_absolute_difference_as_percent_of_the_mean_size": 29.2, "mean_absolute_difference_in_changes_between_members_as_percent_of_their_mean_size": 6.1}}}, {"quantity": "the path's highest free energy above the separate reactants at 25 °C, in kJ/mol", "methods_and_checks": ["Each cluster is a free molecule, whose name gives the bond that breaks after a dash, or as atoms 1 and 2 of its SMILES, and one step's rate isn't a film's etch rate. The functionals' values are def2-TZVPD single points by PySCF 2.15.1, in SMD water unless another continuum is named, on B3LYP-D4's structures, which a learned potential proposed, and with B3LYP-D4's vibrations. Any CCSD(T) is Psi4 1.11's DLPNO, with MP2's correction to the basis limit and ωB97M-V's solvation. The separate reactants are the cluster alone, and the etchant with its waters, each at 1 mol/L but for water, which is pure. Every method's barrier is along the path whose top is the lowest found by ωB97M-V, though it may start from a minimum beside that path, and every method's highest free energy is on that same path, which needn't be the lowest by the other methods. These calculations missed their check against measurements. ωB97M-V's barriers are 13 kJ/mol (17%) off on average for molecules in water, and order 49 of 53 clearly different pairs rightly, but its differences are about as far off as the measured ones are large. Against films' etch rates it's 27 kJ/mol (30%) off for Si, Ge and their compounds, and 44 (54%) too low for metals' oxides. It orders only 24 of 35 clear pairs of films rightly, and wrongly makes nitride faster than silica in dilute HF, and Ge slower than Si in H₂O₂.", "In our oxidations by peroxides, ωB97M-V is on average 14 kJ/mol (about 12% of the barrier) above CCSD(T) at 100 highest saddles whose O–O is over 1.7 Å, by up to 49, but on average level with it at 292 shorter ones. So a barrier with a long O–O is probably too high, and its choice between two mechanisms with unlike O–O lengths is unreliable.", "The products' complex is the lowest oxidised form that was found, which may lie further steps beyond the last saddle.", "The etchant's parts start together, and the cost of bringing them together from a dilute bath is left out."], "members": [{"member": "SiF–Si at a corner of a ten-atom cage cut from silicon and capped with H, as on a (111) face", "ωB97M-V": 113.0, "PBE0-D3(BJ)": 101.5, "r²SCAN-D4": 75.2, "LC-ωPBE-D3(BJ)": 128.1, "ωB97M-V in C-PCM": 140.5}, {"member": "SiF₂–Si on an edge of a ten-atom cage cut from silicon and capped with H, as on a (100) face", "ωB97M-V": 82.0, "PBE0-D3(BJ)": 78.1, "r²SCAN-D4": 69.1, "LC-ωPBE-D3(BJ)": 95.6, "ωB97M-V in C-PCM": 111.4}], "agreement": {"margin": 4.0, "all methods": {"on_each_member's_sign": {"agree": 2, "disagree": 0}, "on_each_pair's_order": {"agree": 1, "disagree": 0}}, "PBE0-D3(BJ) against ωB97M-V": {"on_each_member's_sign": {"agree": 2, "disagree": 0}, "on_each_pair's_order": {"agree": 1, "disagree": 0}, "mean_difference": -7.7, "mean_absolute_difference_as_percent_of_the_mean_size": 7.9, "mean_absolute_difference_in_changes_between_members_as_percent_of_their_mean_size": 24.5}, "r²SCAN-D4 against ωB97M-V": {"on_each_member's_sign": {"agree": 2, "disagree": 0}, "on_each_pair's_order": {"agree": 1, "disagree": 0}, "mean_difference": -25.4, "mean_absolute_difference_as_percent_of_the_mean_size": 26.0, "mean_absolute_difference_in_changes_between_members_as_percent_of_their_mean_size": 80.3}, "LC-ωPBE-D3(BJ) against ωB97M-V": {"on_each_member's_sign": {"agree": 2, "disagree": 0}, "on_each_pair's_order": {"agree": 1, "disagree": 0}, "mean_difference": 14.3, "mean_absolute_difference_as_percent_of_the_mean_size": 14.7, "mean_absolute_difference_in_changes_between_members_as_percent_of_their_mean_size": 4.8}, "ωB97M-V in C-PCM against ωB97M-V": {"on_each_member's_sign": {"agree": 2, "disagree": 0}, "on_each_pair's_order": {"agree": 1, "disagree": 0}, "mean_difference": 28.5, "mean_absolute_difference_as_percent_of_the_mean_size": 29.2, "mean_absolute_difference_in_changes_between_members_as_percent_of_their_mean_size": 6.1}}}, {"quantity": "the free energy of the whole reaction with the neutral reagent, between separate molecules with no explicit water at 25 °C, in kJ/mol", "methods_and_checks": ["Each cluster is a free molecule, whose name gives the bond that breaks after a dash, or as atoms 1 and 2 of its SMILES, and one step's rate isn't a film's etch rate. The functionals' values are def2-TZVPD single points by PySCF 2.15.1, in SMD water unless another continuum is named, on B3LYP-D4's structures, which a learned potential proposed, and with B3LYP-D4's vibrations. Any CCSD(T) is Psi4 1.11's DLPNO, with MP2's correction to the basis limit and ωB97M-V's solvation. The separate reactants are the cluster alone, and the etchant with its waters, each at 1 mol/L but for water, which is pure.", "Against eight measured equilibria, ωB97M-V's net reactions are 28 kJ/mol (109%) too favourable for the four in which HF replaces a borate's OH, and 6 (47%) off on average for the rest."], "members": [{"member": "SiF–Si at a corner of a ten-atom cage cut from silicon and capped with H, as on a (111) face", "ωB97M-V": -521.7, "PBE0-D3(BJ)": -495.5, "r²SCAN-D4": -503.4, "LC-ωPBE-D3(BJ)": -514.1, "CCSD(T)": -525.7, "ωB97M-V in C-PCM": -523.0}, {"member": "SiF₂–Si on an edge of a ten-atom cage cut from silicon and capped with H, as on a (100) face", "ωB97M-V": -541.2, "PBE0-D3(BJ)": -515.6, "r²SCAN-D4": -523.7, "LC-ωPBE-D3(BJ)": -534.0, "CCSD(T)": -546.1, "ωB97M-V in C-PCM": -542.4}], "agreement": {"margin": 4.0, "all methods": {"on_each_member's_sign": {"agree": 2, "disagree": 0}, "on_each_pair's_order": {"agree": 1, "disagree": 0}}, "PBE0-D3(BJ) against ωB97M-V": {"on_each_member's_sign": {"agree": 2, "disagree": 0}, "on_each_pair's_order": {"agree": 1, "disagree": 0}, "mean_difference": 25.9, "mean_absolute_difference_as_percent_of_the_mean_size": 4.9, "mean_absolute_difference_in_changes_between_members_as_percent_of_their_mean_size": 3.1}, "r²SCAN-D4 against ωB97M-V": {"on_each_member's_sign": {"agree": 2, "disagree": 0}, "on_each_pair's_order": {"agree": 1, "disagree": 0}, "mean_difference": 17.9, "mean_absolute_difference_as_percent_of_the_mean_size": 3.4, "mean_absolute_difference_in_changes_between_members_as_percent_of_their_mean_size": 4.1}, "LC-ωPBE-D3(BJ) against ωB97M-V": {"on_each_member's_sign": {"agree": 2, "disagree": 0}, "on_each_pair's_order": {"agree": 1, "disagree": 0}, "mean_difference": 7.4, "mean_absolute_difference_as_percent_of_the_mean_size": 1.4, "mean_absolute_difference_in_changes_between_members_as_percent_of_their_mean_size": 2.1}, "CCSD(T) against ωB97M-V": {"on_each_member's_sign": {"agree": 2, "disagree": 0}, "on_each_pair's_order": {"agree": 1, "disagree": 0}, "mean_difference": -4.45, "mean_absolute_difference_as_percent_of_the_mean_size": 0.8, "mean_absolute_difference_in_changes_between_members_as_percent_of_their_mean_size": 4.6}, "ωB97M-V in C-PCM against ωB97M-V": {"on_each_member's_sign": {"agree": 2, "disagree": 0}, "on_each_pair's_order": {"agree": 1, "disagree": 0}, "mean_difference": -1.25, "mean_absolute_difference_as_percent_of_the_mean_size": 0.2, "mean_absolute_difference_in_changes_between_members_as_percent_of_their_mean_size": 0.5}}}]}